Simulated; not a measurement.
{"material": "amorphous Al₉₂Zr₈ oxide", "family": "amorphous high-κ oxides", "design": {"base": "Al", "second": "Zr", "second_percent": 8, "third": null, "third_percent": 0, "fourth": null, "fourth_percent": 0, "nitrogen": 0}, "nominal_atomic_percent": {"Al": 36.22, "O": 60.63, "Zr": 3.15}, "method": "One cell of this glass, which learned potentials quenched from the melt and DFT then relaxed. One cell's values scatter about the glass's. Springs kept the hot anions from pairing. So fast a quench leaves more disorder than a real glass has, and the composition may really crystallise or unmix. VASP then calculated the cells in r²SCAN+rVV10 at one k-point, without spin. A cell counts as relaxed if no force is over 0.15 eV/Å. A learned potential proposes how the ions follow a strain or a field, and directions in which it slides are pinned. That can leave one cell's modulus a fifth too high. The moduli are Voigt's averages, an upper bound. Neighbours are counted within 1.32 times the cation's usual distance to its three nearest anions, and their means are over the cations. The mean bond length averages each kind of bond's median. The formation energy is from the elements' crystals and molecules, whose runs had their own cutoff and k-meshes, with no correction. The electrons' responses are plain r²SCAN's. The spectrum is of independent electrons on a finer mesh, with the empty bands raised by HSE06's shift. Tauc's line is fitted where α is 30,000 to 200,000 per cm, and no gap is given where it ends well below the cells' lowest transitions. The index is at 633 nm, from ε∞ in a finite field, with that spectrum's dispersion.", "check_against_measurements": {"summary": "Against measurements on dense films and bulk glasses of oxides and oxynitrides, this method's mean error, and its root-mean-square error in a change, were: density 1% low and 5% (45 cases); Young's modulus 18% low and 21% (29 cases); index 1% high and 3% (34 cases); dielectric constant κ 3% low and 37% (76 cases); Tauc gap 13% low and 23% (31 cases, and 1 with no value). Over amorphous materials of all sorts, they were 1% high and 2% for 50 bond lengths, and 1% high and 13% for 53 coordination numbers. No formation energy or thermal conductivity was compared.", "properties": {"density": {"bar": "met", "least_change_taken_as_resolved": "12%"}, "Young's modulus": {"bar": "missed, with an error in a change of 21% (23% among films), against a bar of 11% and 64% for predicting no change", "least_change_taken_as_resolved": "26%"}, "refractive index": {"bar": "missed, with an error in a change of 4.1% among films, against a bar of 3.5% and 19% for predicting no change", "least_change_taken_as_resolved": "7%"}, "dielectric constant κ": {"bar": "missed, with an error in a change of 37% (45% among films), against a bar of 15% and 90% for predicting no change", "least_change_taken_as_resolved": "57%"}, "Tauc gap": {"bar": "missed, with an error in a change of 23%, against a bar of 9% and 39% for predicting no change", "least_change_taken_as_resolved": "26%"}, "mean bond length": {"bar": "missed, with an error in a change of 2.7% among films, against a bar of 2% and 22% for predicting no change", "least_change_taken_as_resolved": "4%"}, "mean coordination number": {"bar": "missed, with an error in a change of 13% (15% among films), against a bar of 10% and 69% for predicting no change", "least_change_taken_as_resolved": "17%"}}}, "atoms_in_the_cell": {"Al": 36, "O": 62, "Zr": 4}, "density_g_per_cm3": 3.541, "youngs_modulus_gpa": 158.828, "mean_coordination": 4.85, "mean_bond_length_angstrom": 1.859, "formation_energy_ev_per_atom": -3.266, "bulk_modulus_gpa": 121.664, "shear_modulus_gpa": 61.925, "failures": [], "structure_from_the_learned_potential": {"cubic_cell_side_angstrom": 10.303, "positions_angstrom": {"Al": [[1.553, 9.226, 1.754], [6.878, 5.065, 5.527], [2.031, 3.809, 9.759], [6.897, 7.807, 4.049], [1.372, 4.461, 3.687], [4.158, 7.598, 2.795], [0.806, 6.052, 1.005], [8.352, 2.87, 1.178], [0.368, 1.626, 0.78], [6.619, 7.721, 7.243], [6.165, 2.155, 9.414], [4.093, 0.218, 0.31], [0.991, 1.482, 4.315], [7.424, 2.225, 7.057], [4.062, 5.911, 8.594], [8.926, 7.875, 1.043], [8.714, 5.382, 3.116], [9.621, 3.826, 5.874], [1.394, 9.245, 6.669], [3.631, 5.244, 1.358], [9.874, 4.113, 8.818], [3.11, 9.474, 4.604], [1.925, 3.815, 6.723], [4.021, 1.015, 7.611], [0.183, 1.554, 7.979], [2.167, 8.354, 9.583], [6.613, 9.163, 1.64], [7.041, 5.14, 8.506], [3.879, 8.507, 7.41], [5.714, 7.477, 10.277], [5.363, 0.827, 3.153], [2.603, 2.01, 2.252], [6.046, 3.427, 2.28], [8.902, 10.275, 2.64], [3.83, 5.927, 5.723], [6.014, 0.029, 5.934]], "O": [[3.183, 2.439, 6.83], [3.695, 7.644, 9.039], [2.551, 4.51, 5.052], [4.2, 1.117, 1.824], [5.814, 2.434, 3.724], [9.47, 7.877, 9.644], [3.043, 1.926, 3.977], [3.445, 4.797, 9.941], [6.936, 0.307, 2.635], [7.264, 6.039, 6.943], [0.689, 2.686, 5.736], [1.594, 7.579, 0.756], [0.847, 5.153, 9.79], [6.679, 8.573, 5.623], [4.733, 0.026, 4.626], [4.088, 6.604, 4.156], [6.619, 2.649, 0.734], [6.576, 3.463, 8.28], [1.075, 2.883, 3.049], [3.046, 5.221, 7.316], [5.088, 9.776, 7.307], [1.251, 7.997, 8.136], [7.756, 4.078, 2.374], [5.703, 5.865, 9.354], [9.188, 1.498, 1.78], [2.72, 10.035, 7.796], [9.55, 6.275, 1.818], [4.415, 6.79, 1.259], [1.964, 5.296, 2.158], [5.247, 9.239, 0.538], [0.145, 4.965, 7.044], [1.251, 3.039, 8.36], [4.447, 4.008, 2.184], [10.239, 0.065, 7.09], [0.111, 8.035, 5.933], [7.675, 0.665, 6.081], [5.195, 4.675, 5.555], [10.233, 0.731, 9.561], [4.548, 1.399, 9.314], [8.086, 9.621, 0.697], [6.643, 8.249, 8.925], [8.42, 8.416, 7.35], [9.627, 3.187, 0.06], [7.149, 7.438, 1.2], [7.319, 1.063, 8.67], [1.729, 0.054, 5.168], [4.864, 6.992, 6.992], [7.851, 3.621, 5.719], [1.385, 0.67, 2.157], [2.003, 2.529, 0.613], [2.904, 8.295, 5.935], [9.973, 4.831, 4.261], [5.663, 8.442, 3.025], [7.407, 6.095, 4.154], [2.517, 9.781, 0.23], [2.859, 8.807, 2.971], [8.678, 5.396, 8.956], [10.093, 9.015, 1.913], [9.167, 2.747, 7.62], [5.538, 1.769, 6.523], [8.338, 8.708, 3.637], [9.701, 0.579, 4.169]], "Zr": [[9.863, 6.979, 7.772], [9.009, 9.469, 5.503], [4.317, 2.871, 5.161], [8.47, 9.697, 9.052]]}}, "structure_relaxed_by_dft": {"cubic_cell_side_angstrom": 10.297, "positions_angstrom": {"Al": [[1.553, 9.22, 1.756], [6.879, 5.059, 5.524], [2.031, 3.805, 9.752], [6.885, 7.799, 4.046], [1.374, 4.47, 3.681], [4.157, 7.592, 2.789], [0.805, 6.057, 0.999], [8.352, 2.877, 1.178], [0.372, 1.616, 0.784], [6.613, 7.719, 7.237], [6.161, 2.16, 9.415], [4.094, 0.225, 0.311], [0.993, 1.481, 4.302], [7.421, 2.222, 7.05], [4.057, 5.911, 8.587], [8.921, 7.876, 1.05], [8.71, 5.387, 3.113], [9.619, 3.816, 5.859], [1.393, 9.239, 6.666], [3.631, 5.238, 1.361], [9.868, 4.103, 8.807], [3.105, 9.463, 4.6], [1.916, 3.813, 6.718], [4.023, 1.017, 7.606], [0.182, 1.544, 7.987], [2.161, 8.364, 9.576], [6.609, 9.162, 1.64], [7.036, 5.137, 8.502], [3.875, 8.502, 7.408], [5.714, 7.467, 10.276], [5.354, 0.829, 3.16], [2.603, 2.012, 2.251], [6.046, 3.426, 2.292], [8.887, 10.274, 2.626], [3.833, 5.927, 5.722], [6.012, 0.025, 5.93]], "O": [[3.181, 2.438, 6.828], [3.685, 7.64, 9.033], [2.556, 4.504, 5.043], [4.198, 1.121, 1.826], [5.81, 2.435, 3.737], [9.46, 7.865, 9.641], [3.045, 1.91, 3.979], [3.442, 4.796, 9.938], [6.927, 0.316, 2.635], [7.26, 6.037, 6.939], [0.694, 2.687, 5.722], [1.588, 7.584, 0.751], [0.847, 5.151, 9.779], [6.675, 8.563, 5.62], [4.731, 0.009, 4.626], [4.091, 6.606, 4.156], [6.616, 2.653, 0.74], [6.575, 3.46, 8.271], [1.089, 2.89, 3.042], [3.044, 5.217, 7.308], [5.09, 9.764, 7.306], [1.244, 8.004, 8.132], [7.753, 4.08, 2.379], [5.697, 5.859, 9.35], [9.185, 1.504, 1.778], [2.722, 10.029, 7.792], [9.545, 6.273, 1.815], [4.416, 6.786, 1.255], [1.964, 5.302, 2.152], [5.248, 9.238, 0.528], [0.147, 4.951, 7.037], [1.245, 3.035, 8.356], [4.442, 4.008, 2.201], [10.238, 0.064, 7.086], [0.106, 8.024, 5.926], [7.672, 0.66, 6.083], [5.196, 4.681, 5.557], [10.226, 0.717, 9.562], [4.549, 1.4, 9.312], [8.088, 9.614, 0.713], [6.644, 8.238, 8.923], [8.415, 8.416, 7.342], [9.626, 3.183, 0.054], [7.142, 7.429, 1.198], [7.31, 1.063, 8.67], [1.717, 0.044, 5.159], [4.86, 6.985, 6.993], [7.848, 3.614, 5.715], [1.385, 0.672, 2.165], [2.006, 2.522, 0.607], [2.898, 8.288, 5.936], [9.968, 4.83, 4.254], [5.658, 8.442, 3.019], [7.409, 6.093, 4.156], [2.518, 9.785, 0.234], [2.857, 8.797, 2.967], [8.675, 5.388, 8.942], [10.093, 9.011, 1.92], [9.163, 2.735, 7.618], [5.532, 1.765, 6.516], [8.323, 8.704, 3.625], [9.689, 0.587, 4.162]], "Zr": [[9.855, 6.972, 7.771], [9.013, 9.467, 5.484], [4.303, 2.884, 5.159], [8.451, 9.681, 9.045]]}}, "run_times": ["melt and quench on the learned potential PET-MAD-S 1.6 (with VASP's single points, to correct its pressure), 6 runs (99 to 102 atoms): 5,235 to 7,033 s each on 4 vCPUs (AMD EPYC).", "r²SCAN+rVV10 relaxation in VASP, 6 runs (99 to 102 atoms): 268 to 722 s each on 16 vCPUs (AMD EPYC, Intel Xeon).", "r²SCAN response to a field in VASP, 4 runs (99 atoms): 411 to 848 s each on 16 vCPUs (Intel Xeon).", "r²SCAN+rVV10 force constants in VASP, 4 runs (99 atoms): 467 to 609 s each on 16 vCPUs (AMD EPYC).", "r²SCAN+rVV10 elastic constants in VASP, 6 runs (99 to 102 atoms): 472 to 751 s each on 16 vCPUs (AMD EPYC, Intel Xeon).", "HSE06 levels in VASP, 4 runs (99 atoms): 95 to 167 s each on 16 vCPUs (AMD EPYC, Intel Xeon).", "r²SCAN optical spectrum in VASP, 4 runs (99 atoms): 291 to 743 s each on 16 vCPUs (AMD EPYC)."]}